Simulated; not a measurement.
{"material": "rutile TiO₂ with 5 Zr for Ti in 8 formula units, with its cations in a quasi-random order, stress-free", "wanted": "its energy against competing phases", "series": ["rutile TiO₂ with n times 1 Zr for Ti, with its cations in a quasi-random order, stress-free: the share changes", "rutile TiO₂ with 5 M for Ti in 8 formula units, with its cations in a quasi-random order, stress-free: M changes"], "method": "Plane-wave PAW DFT in VASP 6.6.1 (a patched build, r10 and r13), at 0 K and without spin, in a neutral periodic cell, Ti₃Zr₅O₁₆. It has a cutoff of 600 eV, mostly the GW potentials, a correction for Pulay stress, and 16 k-points, moved a quarter of a step off Γ. Its cations' order is the one in that cell whose pair correlations are nearest to a random alloy's. The learned potential PET-MAD searched for distortions from 34 shaken starts, and PBEsol relaxed its lowest minimum. As the cell repeats, its remaining Ti atoms form endless rows of sites under 4.7 Å apart. Each functional relaxed the atoms and the lattice itself, and went on downhill wherever a vibration at Γ was unstable, alone or with a strain, whose stiffness was taken from the learned potential. So only distortions with this cell's period were tried. Each other phase has its own search and relaxations, in a cell and on a k-mesh of its own. The α-PbO₂-type, brookite and baddeleyite-type cells had no test of their vibrations in DFT. Since the functionals then had different forms of the baddeleyite-type cell, r²SCAN+rVV10 and the LDA each relaxed another functional's form too. That gave no minimum of this phase over 0.5 meV per formula unit below the one that each functional already had, which may be such a form itself. HSE06's energies are for the r²SCAN+rVV10 structures, as PBEsol's on a fine k-mesh plus the hybrid's change from it on a coarse one.", "definitions": "A formula unit is that of the undoped host, TiO₂, with its share of any added or missing atoms. Energies have no zero-point or thermal part, and no surfaces. A cell's framework is the bonds of the cations on Ti's sites, up to 1.3 times each one's mean length. The cell counts as its phase while it keeps most of the ideal framework's bonds, gains few others, and keeps roughly its shape, so it may be tilted, distorted, or rebuilt around a dopant. Coordinations are Hoppe's effective ones.", "known_errors": ["Against measurements, where the first method is judged by marks that were set beforehand.", "The enthalpy from undoped rutile to anatase, brookite and α-PbO₂-type TiO₂, in r²SCAN+rVV10, PBEsol, the LDA and HSE06: 3 changes are off by 169%, 287%, 240% and 305% of their mean size (mark 50%); the sign is right in 0, 0, 0 and 0 of 3 (mark 100%). That misses.", "Every method here puts undoped anatase, brookite and α-PbO₂-type TiO₂ below rutile, though all three are measured to lie above it.", "In four cases, finer k-meshes moved these energies by up to 1.5 meV per formula unit (6% of that difference), and HSE06's by up to 4 meV (1% of that one).", "A doped cell is one arrangement, and not an average over them. So the arrangement, and the cell's shape, can decide the sign of a change, and of a trend with the share.", "The learned potential slightly favours polar forms. Of the first 135 cells that were searched again from another seed, two ended lower, by 1 and 4 meV per formula unit. "], "the anatase phase's energy over the rutile one's, in meV per formula unit": {"r²SCAN+rVV10": -1.3, "PBEsol": -69.3, "LDA": -41.9, "HSE06": -94.9, "methods_agree_on_the_sign": "too close to tell"}, "the brookite phase's energy over the rutile one's, in meV per formula unit": {"r²SCAN+rVV10": -17.9, "PBEsol": -43.8, "LDA": -37.4, "HSE06": -43.7, "methods_agree_on_the_sign": "yes"}, "the baddeleyite-type phase's energy over the rutile one's, in meV per formula unit": {"r²SCAN+rVV10": -92.3, "PBEsol": -108.4, "LDA": -165.4, "HSE06": -34.8, "methods_agree_on_the_sign": "yes"}, "changes": {"from": "rutile TiO₂, stress-free", "the anatase phase's energy over the rutile one's, in meV per formula unit": {"r²SCAN+rVV10": 3.0, "PBEsol": -6.5, "LDA": -7.3, "HSE06": -3.6, "methods_agree_on_the_sign": "no"}, "the brookite phase's energy over the rutile one's, in meV per formula unit": {"r²SCAN+rVV10": -2.2, "PBEsol": -2.5, "LDA": -6.0, "HSE06": -2.9, "methods_agree_on_the_sign": "yes"}, "the baddeleyite-type phase's energy over the rutile one's, in meV per formula unit": {"r²SCAN+rVV10": -147.2, "PBEsol": -122.3, "LDA": -122.7, "HSE06": -161.1, "methods_agree_on_the_sign": "yes"}}, "each_phase_in_r²SCAN+rVV10": {"rutile": {"space_group": "Imm2", "a_b_c_A": [4.771, 4.771, 3.142], "volume_per_formula_unit_A3": 35.76, "mean_bond_A_and_coordination": {"Ti": [1.957, 5.5], "Zr": [2.09, 6.0]}, "framework's_bonds": {"ideal": 48, "lost": 0, "new": 0}, "largest_shift_from_an_ideal_site_A": 0.18, "HSE06_gap_eV": 4.15}, "anatase": {"space_group": "P2", "a_b_c_A": [3.916, 3.916, 10.291], "volume_per_formula_unit_A3": 39.46, "mean_bond_A_and_coordination": {"Ti": [1.967, 5.9], "Zr": [2.079, 5.9]}, "framework's_bonds": {"ideal": 48, "lost": 0, "new": 0}, "largest_shift_from_an_ideal_site_A": 0.17, "HSE06_gap_eV": 4.44}, "α-PbO₂-type": {"no_value": "In PBEsol it relaxed into another structure. Its framework lost 0 of its 48 bonds and gained 8, and its cell stretched 26% more one way than another."}, "brookite": {"space_group": "P1", "a_b_c_A": [9.719, 5.645, 5.353], "volume_per_formula_unit_A3": 36.71, "mean_bond_A_and_coordination": {"Zr": [2.086, 5.9], "Ti": [1.959, 5.7]}, "framework's_bonds": {"ideal": 48, "lost": 0, "new": 0}, "largest_shift_from_an_ideal_site_A": 0.21, "HSE06_gap_eV": 4.53}, "baddeleyite-type": {"space_group": "P1", "a_b_c_A": [5.054, 5.026, 5.326], "volume_per_formula_unit_A3": 33.43, "mean_bond_A_and_coordination": {"Zr": [2.122, 6.6], "Ti": [1.961, 5.2]}, "framework's_bonds": {"ideal": 56, "lost": 1, "new": 0}, "largest_shift_from_an_ideal_site_A": 0.36, "HSE06_gap_eV": 4.62}}, "run_times": ["a search with the learned potential PET-MAD, 5 runs (24 atoms): 67 to 146 s each on 16 vCPUs (AMD EPYC).", "PBEsol relaxation in VASP, 9 runs (24 atoms): 57 to 820 s each on 16 vCPUs (AMD EPYC).", "PBEsol forces on displaced atoms in VASP, 7 runs (24 atoms): 888 to 2,291 s each on 16 vCPUs (AMD EPYC, Intel Xeon).", "r²SCAN+rVV10 relaxation in VASP, 5 runs (24 atoms): 371 to 1,295 s each on 16 vCPUs (AMD EPYC, Intel Xeon).", "PBEsol permittivity and Born charges by perturbation theory in VASP, 3 runs (24 atoms): 751 to 1,505 s each on 16 vCPUs (AMD EPYC, Intel Xeon).", "r²SCAN+rVV10 forces on displaced atoms in VASP, 8 runs (24 atoms): 433 to 1,198 s each on 16 vCPUs (AMD EPYC, Intel Xeon).", "LDA relaxation in VASP, 5 runs (24 atoms): 91 to 471 s each on 16 vCPUs (AMD EPYC, Intel Xeon).", "LDA forces on displaced atoms in VASP, 4 runs (24 atoms): 114 to 1,044 s each on 16 vCPUs (AMD EPYC, Intel Xeon).", "r²SCAN+rVV10 relaxation under constant forces in VASP (24 atoms): 1,079 s on 16 vCPUs (Intel Xeon).", "r²SCAN+rVV10 levels on a fine mesh in VASP (24 atoms): 1,127 s on 16 vCPUs (AMD EPYC).", "PBEsol relaxation under constant forces in VASP (24 atoms): 448 s on 16 vCPUs (AMD EPYC).", "PBEsol levels on a fine mesh in VASP, 5 runs (24 atoms): 167 to 375 s each on 16 vCPUs (AMD EPYC, Intel Xeon).", "LDA permittivity and Born charges by perturbation theory in VASP (24 atoms): 1,113 s on 16 vCPUs (AMD EPYC).", "LDA relaxation under constant forces in VASP (24 atoms): 301 s on 16 vCPUs (AMD EPYC).", "LDA levels on a fine mesh in VASP (24 atoms): 310 s on 16 vCPUs (AMD EPYC).", "HSE06 single point in VASP, 4 runs (24 atoms): 373 to 1,488 s each on 32 vCPUs (AMD EPYC, Intel Xeon).", "dielectric-dependent hybrid single point in VASP (24 atoms): 651 s on 32 vCPUs (AMD EPYC)."]}